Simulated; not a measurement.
{"formula": "K2PtO2", "space_group": "Immm", "property": "effective masses", "method": {"name": "r²SCAN without spin–orbit coupling or phonons, as the bare bands' conductivity masses, averaged over each edge's carriers at 300 K", "program": "The DFT code and BoltzTraP2 26.3.1"}, "notes": ["A carrier's mass is the harmonic mean over directions.", "The distance to the next band is the least at one k-point, among the states within 0.1 eV of the edge.", "Spin–orbit coupling on its heavy atoms can change the masses markedly.", "Values are capped at 50 mₑ. A heavier mass is only rough, and the interpolation's noise can make it far too light.", "Coordinates of k are in the reciprocal axes of the conventional cell.", "The remaining notes are on the crystal's structure and ground state.", "In our tests on compounds of Rh, Ir, Pd, Pt or Au with oxygen or a halogen, the gap in r²SCAN was typically 30 to 50% narrower than HSE06's, which may itself be too wide."], "caution": "Some of these results are doubtful; see the notes after them.", "structure": {"cell": {"a": 3.19, "b": 5.989, "c": 8.588}, "sites": [["K", "4i", 0, 0, 0.3252], ["Pt", "2b", 0, 0.5, 0.5], ["O", "4g", 0, 0.2182, 0]], "relaxed_in": "r²SCAN", "starting_structure": "a calculated one from the Alexandria database"}, "values": {"electron_mass_mₑ": 3.4, "electron_masses_by_direction_mₑ": {"along b": 1.8, "along a": 3.7, "along c": 25}, "electron_density_of_states_mass_mₑ": 11, "effective_density_of_conduction_states_at_300_K_per_cm3": 9.6e+20, "conduction_bottom_at": "zone-boundary point k = (0.5, 0.5, 0.5)", "distance_to_the_next_conduction_band_eV": 1.46, "hole_mass_mₑ": 2.1, "hole_masses_by_direction_mₑ": {"along a": 0.82, "along b": 4.6, "along c": "over 50"}, "hole_density_of_states_mass_mₑ": 6.9, "effective_density_of_valence_states_at_300_K_per_cm3": 4.5e+20, "valence_top_at": "zone-boundary point k = (0.5, 0, 0.5)", "distance_to_the_next_valence_band_eV": 1.28}, "ground_state": {"method": "r²SCAN", "program": "dft", "energy_above_hull_meV_per_atom": 0, "magnetic_order": "none"}, "notes_on_the_results": {"notes": ["Holes, whose edge lies at the zone-boundary point k = (0.5, 0, 0.5): 0.82 mₑ along a, 4.59 along b and 450 along c, with a harmonic mean of 2.08. Their density-of-states mass, with all bands and valleys, is 6.86 mₑ. At the edge's own wavevector, the next band lies 1.55 eV lower. Among the states within 0.1 eV of the edge, that vertical distance falls to about 1.28 eV.", "HSE06 puts the conduction bottom near k = (0.36, 0.5, 0.1), so the electrons' masses may differ from these.", "The remaining notes are on the crystal's structure and ground state.", "An estimate puts this formula's other structure higher. It rests on a stored DFT result in the DFT code's r²SCAN+rVV10, shifted by a fit to the scale of the DFT code's r²SCAN. Only the shift depends on a structure that a learned potential relaxed."], "on_the_method": {"known_error": "We have no test on bands as narrow as its electrons', whose masses depend strongly on the functional, and whose real carriers often hop as small polarons."}}, "run_times": {"this_property": ["r²SCAN single point with band energies, 6 runs (5 atoms, 135 k-points): from 5 s (bands at 2 k-points) to 14 s (bands at 262 k-points) on 4 vCPUs (AMD EPYC), summing to 65 s.", "BoltzTraP2, band interpolation and Boltzmann transport (5 atoms, 2 bands, 629 irreducible k-points): 10 s on 4 vCPUs (Intel Xeon).", "Together these used 5.0 vCPU-minutes."]}}